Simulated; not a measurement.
{"formula": "BP", "space_group": "P6_3mc", "property": "point defect", "of": {"defect": "P on B's site"}, "method": {"name": "r²SCAN supercell at one k-point, searched from several starting structures in PBEsol, corrected for its size, and set against HSE06's band edges", "program": "VASP 6.6.1, with our DFT code for the band edges and the permittivity, and pydefect 0.10.1 for the correction", "known_error": "This sort of defect wasn't checked systematically, but donors' levels deeper than 0.1 eV were 0.4 eV from measured ones on average, and anion vacancies' 0.6 eV; formation energies were 0.5 eV off for Schottky and Frenkel pairs, nearly all in halides, and a like calculation of neutral oxygen vacancies was 0.8 eV off."}, "notes": ["Charges from +2 to −2 were calculated, in a supercell of 72 atoms whose images lie 9.6 Å apart. There, at one mean-value k-point, away from Γ, VASP relaxed 18 defect structures with PBEsol, and then, with r²SCAN, the best at each charge that the defect held. A relaxation stops, often at its first step in the second functional, once it is predicted to gain under 4 meV more in the first or 8 meV in the second, and that gain is counted. One that runs out of steps may have up to 50 meV left. The size correction (after Kumagai and Oba) uses a static permittivity of 8.6 to 9.1 by axis.", "The remaining notes are on the crystal's structure and ground state.", "A real form can lie above another if it is made at high pressure or temperature. DFT can also misrank two forms, as r²SCAN puts rutile above anatase, and hcp Co above bcc.", "The gap in r²SCAN is typically 20 to 30% too narrow, by our tests."], "caution": "Some of these results are doubtful; see the notes after them.", "values": {"host_band_gap_eV": 1.71, "stable_charges": [2, 1, 0], "transition_levels": [{"charges": "+2/+1", "above_valence_band_eV": 0.81, "below_conduction_band_eV": 0.9}, {"charges": "+1/0", "above_valence_band_eV": 1.41, "below_conduction_band_eV": 0.3}], "formation_energy_with_fermi_level_at_valence_band_top_eV": {"+2": 1.15, "+1": 1.96, "0": 3.37, "-1": 5.59}, "formation_energy_with_fermi_level_in_mid_gap_eV": 2.81, "growth_for_these_energies": {"favours_the_defect": "most", "chemical_potentials_from_elements_at_0_K_eV": {"P": 0.0, "B": -0.94}, "in_equilibrium_with": ["elemental P"]}, "opposite_growth": {"chemical_potentials_from_elements_at_0_K_eV": {"P": -0.67, "B": -0.27}, "in_equilibrium_with": ["solid B₆P from the Materials Project"], "adds_to_formation_energy_eV": 1.35}, "unpaired_electrons": {"+2": 0, "+1": 1, "0": 0}, "capture_of_a_carrier": {"charge_before": 2, "captures": "electron", "zero_phonon_line_eV": 0.9, "relaxation_energy_eV": 0.16, "mean_phonon_energy_meV": 49, "huang_rhys_factor": 3.2, "classical_barrier_to_nonradiative_capture_eV": 0.9, "emission_peak_if_radiative_eV": 0.75, "emission_width_at_300_K_eV": 0.24}}, "structure": {"cell": {"a": 3.191, "c": 5.295}, "sites": [["B", "2b", "1/3", "2/3", 0], ["P", "2b", "1/3", "2/3", 0.3742]], "relaxed_in": "r²SCAN", "starting_structure": "a calculated one from the Materials Project"}, "ground_state": {"method": "r²SCAN", "program": "our DFT code", "energy_above_hull_meV_per_atom": 14, "magnetic_order": "none"}, "notes_on_the_results": {"notes": ["Aligned by the mean electrostatic potential, HSE06's valence-band top lies 0.38 eV below r²SCAN's, and its conduction-band bottom 0.11 eV above r²SCAN's, whose gap is 1.22 eV with the supercell's settings. Unless it is said below, a deep level stays put while those edges move, so its depth changes by that edge's shift.", "At a charge of +2, it has 4 P at 2.14 to 2.16 Å, where B had 4 P at 1.96 Å. At a charge of +1, with one unpaired electron and 64% of the atoms' spin on three P, it has 4 P at 2.14 to 2.19 Å, where B had 4 P at 1.96 Å. At a charge of 0, it has 4 P at 2.11 to 2.39 Å, where B had 4 P at 1.96 Å.", "At a charge of +2 the defect can capture an electron from the conduction-band bottom, which frees 0.90 eV. The atoms then move, by 1.0 amu^½ Å in mass-weighted distance, and give 0.16 eV to phonons, so the emission peaks at 0.75 eV. By the forces that set off that motion, the phonons' mean energy is 49 meV, and so the Huang–Rhys factor is 3.2. That makes the band 0.20 eV wide at half its height in the cold, and 0.24 eV at 300 K. The two states' parabolas cross 0.90 eV up, which is the classical barrier to capture without light. Any error in HSE06's gap passes into these energies. Stiff modes rule the phonons' mean energy, so the Huang–Rhys factor is a lower bound. In our tests in GaN, this method's emission peaks were 0.15 to 0.9 eV too low.", "With the Fermi level at the valence-band top, the formation energy is 8.23 eV at a charge of −2. By these runs that charge is never stable, and in a larger cell the defect may not keep it.", "At a charge of −1, where it isn't stable, the last carriers may be the band's own, which only so small a cell holds near the defect. Only the nearest neighbours are listed, so longer bonds may be left out.", "The remaining notes are on the crystal's structure and ground state.", "The crystal lies 14 meV per atom above another structure of this formula, a measured one (COD 9008835) in space group F-43m."]}, "run_times": {"this_property": ["Our DFT code, r²SCAN single point (4 atoms, 245 k-points): 3 s on 4 vCPUs (Intel Xeon 6975P-C).", "Our DFT code, HSE06 single point with band energies (4 atoms, 405 k-points, bands at 1 k-point): 20 s on 16 vCPUs (Intel Xeon).", "Our DFT code, r²SCAN single point with band energies (4 atoms, 486 k-points, bands at 4 k-points): 3 s on 4 vCPUs (Intel Xeon 6975P-C).", "Our DFT code, r²SCAN DFPT Γ-point phonons, permittivity and Born charges with their ground state (4 atoms, 405 k-points, further k-points of its own for the field's response): 23 s on 4 vCPUs (Intel Xeon).", "pydefect, finite-size charge corrections, 18 runs: 1 to 3 s each on 4 vCPUs, summing to 38 s.", "Its runs, timed or not, include those on the perfect crystal, and any on an element, but not those behind its hull of competing phases."]}}